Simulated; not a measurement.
{"formula": "PbSnS2", "space_group": "Pmc2_1", "property": "Mössbauer parameters", "of": {"nucleus": "119Sn"}, "method": {"name": "r²SCAN+rVV10", "program": "dft", "known_error": "In our tests its isomer shifts missed 27 measured ones by 0.12 mm/s on average, and its splittings were typically a quarter off, and too large for tin(II)."}, "notes": ["The parameters are for atoms at rest. Velocities are for the γ ray of 23.87 keV. The splitting has the sign of eQVzz, for the excited level's tabulated quadrupole moment Q of −132 mb (Stone, IAEA, INDC(NDS)-0833, 2021).", "The isomer shift is against CaSnO₃ or SnO₂, from the density at the nucleus by a straight line that is fitted to the measured shifts of 27 sites. How well it ranks similar crystals hasn't been tested.", "Spin–orbit coupling is left out, which can move the gradients at and beside Pb and Sn. In our tests it moved some heavy elements' by next to nothing, and Bi's in Bi₂Se₃ by over half.", "The remaining notes are on the crystal's structure and ground state.", "Without spin–orbit coupling, the gap in r²SCAN+rVV10 of a compound of Pb, Bi or Po can be far wider than the real one, as it is in PbTe and Bi₂Te₃.", "With spin–orbit coupling a gap in r²SCAN+rVV10 is usually too narrow, so it needn't be nearer the real one than the gap without."], "caution": "The crystal's structure or ground state is in some doubt; see the notes after the results.", "structure": {"cell": {"a": 4.054, "b": 4.346, "c": 11.448}, "sites": [["Pb", "2a", 0, 0.1352, 0], ["Sn", "2b", 0.5, 0.3781, 0.2399], ["S", "2a", 0, 0.2323, 0.7568], ["S", "2b", 0.5, 0.2966, 0.461]], "relaxed_in": "r²SCAN+rVV10", "starting_structure": "a calculated one from the Materials Project"}, "values": {"sites": {"Sn": {"isomer_shift_mm_per_s": 3.11, "quadrupole_splitting_mm_per_s": 1.33, "Vzz_1e21_V_per_m2": -16.0, "asymmetry": 0.18, "Vzz_axis": "at 35° to its shortest bond (to S)"}}}, "ground_state": {"method": "r²SCAN+rVV10", "program": "dft", "energy_above_hull_meV_per_atom": 0, "magnetic_order": "none"}, "notes_on_the_results": {"notes": ["By Löwdin's projections, Sn's valence shell holds 1.72 s and 1.84 p electrons, of which the p orbital along the axis of Vzz holds 0.73 electrons, and the two across it 0.55 each on average. These counts move charge from anions to cations, so they compare only between sites with like neighbours, and to about 0.03 electron. In our tests an imbalance of under 0.2 electron followed the gradient poorly. In a few test crystals an s electron was worth about +3.6 mm/s of shift, and a p electron −0.4.", "The remaining notes are on the crystal's structure and ground state.", "Learned potentials relaxed some other structures of this formula and put them higher, and DFT didn't calculate them, so one may still be lower."]}, "run_times": {"this_property": ["r²SCAN+rVV10 single point with electric field gradients (8 atoms, 196 k-points): 19 s on 4 vCPUs (Intel Xeon).", "r²SCAN+rVV10 single point (8 atoms, 196 k-points): 34 s on 4 vCPUs (Intel Xeon).", "Together these used 3.5 vCPU-minutes."]}}